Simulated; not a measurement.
{"formula": "Hf3Ni3PdAs4", "space_group": "Pm", "property": "band gap", "method": {"name": "HSE06, without phonons or spin–orbit coupling, but for the values that name the coupling", "program": "dft", "known_error": "In our tests HSE06 closed several narrow gaps, of up to 0.3 eV, and an optical one of 0.75 eV. A zero can also be false where the real crystal has a lower symmetry."}, "structure": {"cell": {"a": 6.454, "b": 3.825, "c": 7.255, "beta": 90.97}, "sites": [["Hf", "1a", 0, 0, 0], ["Hf", "1a", 0.4913, 0, 0.8586], ["Hf", "1b", 0.5542, 0.5, 0.4787], ["Ni", "1a", 0.412, 0, 0.2266], ["Ni", "1a", 0.8747, 0, 0.6189], ["Ni", "1b", 0.6592, 0.5, 0.1121], ["Pd", "1b", 0.1731, 0.5, 0.7306], ["As", "1a", 0.2603, 0, 0.5239], ["As", "1a", 0.7894, 0, 0.3003], ["As", "1b", 0.281, 0.5, 0.0791], ["As", "1b", 0.7803, 0.5, 0.7993]], "relaxed_in": "r²SCAN", "starting_structure": "a calculated one from the Open Quantum Materials Database"}, "values": {"band_gap_eV": 0.0, "band_gap_with_spin_orbit_eV": 0.0}, "ground_state": {"method": "r²SCAN", "program": "dft", "energy_above_hull_meV_per_atom": 20, "band_gap_eV": 0.0, "band_gap_with_spin_orbit_eV": 0.0, "magnetic_order": "none"}, "notes_on_the_results": {"notes": ["The valence and conduction bands overlap, by at least 0.37 eV.", "When HSE06 is made self-consistent with spin–orbit coupling, any gap is still under 0.05 eV."]}, "run_times": {"this_property": ["HSE06 single point with band energies (11 atoms, 105 k-points, bands at 15 k-points): 50 s on 16 vCPUs (AMD EPYC).", "HSE06+SOC single point with band energies (11 atoms, 105 k-points, bands at 4 k-points): 14 min on 32 vCPUs (Intel Xeon).", "Together these used 7.5 vCPU-hours."]}}